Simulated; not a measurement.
{"formula": "Zr4IrAu", "space_group": "P4/mmm", "property": "Mössbauer parameters", "of": {"nucleus": "193Ir"}, "method": {"name": "r²SCAN", "program": "dft", "known_error": "These runs use's own PAW data, which differ from the ground state's."}, "notes": ["Spin–orbit coupling is left out, which can move the gradients at and beside Ir and Au. In our tests it moved some heavy elements' by next to nothing, and Bi's in Bi₂Se₃ by over half."], "values": {"sites": {"Ir": {"isomer_shift_mm_per_s": 1.67, "quadrupole_splitting_mm_per_s": -1.91, "Vzz_1e21_V_per_m2": -12.4, "asymmetry": 0, "Vzz_axis": "along c"}}}, "structure": {"cell": {"a": 3.312, "c": 11.103}, "sites": [["Zr", "2g", 0, 0, 0.333], ["Zr", "2h", 0.5, 0.5, 0.1466], ["Ir", "1a", 0, 0, 0], ["Au", "1d", 0.5, 0.5, 0.5]], "relaxed_in": "r²SCAN", "starting_structure": "a guess, made by putting other elements into a known structure and scaling its cell"}, "ground_state": {"method": "r²SCAN", "program": "dft", "energy_above_hull_meV_per_atom": 54, "magnetic_order": "none"}, "notes_on_the_results": {"notes": ["The parameters are for atoms at rest. Velocities are for the γ ray of 73 keV. The splitting has the sign of eQVzz, for the ground level's tabulated quadrupole moment Q of +751 mb (Stone, IAEA, INDC(NDS)-0833, 2021).", "By Löwdin's projections in the DFT code, Ir's d orbitals hold 8.04 electrons, and dxy + dx²−y² − (dxz + dyz)/2 − dz² is +0.10, with z along the axis of Vzz. These counts move charge from anions to cations, so they compare only between sites with like neighbours, and to about 0.03 electron. A positive imbalance makes Vzz more positive, but uneven p orbitals, which aren't counted, often outweigh it.", "The isomer shift is against Ir metal, from the density at the nucleus by a straight line that is fitted to the measured shifts of 7 sites. So few sites make the known error itself unsure, and five of them are complex ions, which we calculated in salts of our own choice."]}, "run_times": {"this_property": ["r²SCAN single point with electric field gradients (6 atoms, 3,240 k-points): 89 s on 4 vCPUs (Intel Xeon).", "r²SCAN single point with electric field gradients on a coarser k-mesh as a check (6 atoms, 1,536 k-points): 40 s on 4 vCPUs (Intel Xeon).", "r²SCAN single point (6 atoms, 726 k-points): 20 s on 4 vCPUs (Intel Xeon).", "Together these used 9.9 vCPU-minutes."]}}